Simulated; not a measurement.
{"formula": "CdPo", "space_group": "F-43m", "property": "surface energy and work function", "of": {"face": "(1 1 1)", "terminations": ["Po, with Cd at 0.97 Å beneath it as cut", "Cd, with Po at 0.97 Å beneath it as cut"]}, "method": {"name": "r²SCAN+rVV10 on a slab", "program": "dft", "known_error": "In our r²SCAN tests, work functions were 0.2 eV too low on average and up to 0.7 (37 faces of 16 crystals), and five elements' mean surface energies within 21% of measurement; compounds' are untested."}, "notes": ["The surface stress is rough: in our test on one face of a metal, it went from 0.8 to 1.9 N/m with the mesh and the thickness.", "The cut breaks 5.1 Cd–Po (2.90 Å) bonds per nm², for the two new faces together.", "The slab's two sides differ, so its energy and stress are their means, and any pair of numbers is in the order of the terminations.", "The values leave out spin–orbit coupling.", "The remaining notes are on the crystal's structure and ground state.", "Nearly all the compounds of Po from which the hull is built are copies of like elements' compounds, so a missing competing phase is likelier than usual."], "caution": "The crystal's structure or ground state is in some doubt; see the notes after the results.", "structure": {"cell": {"a": 6.706}, "sites": [["Cd", "4a", 0, 0, 0], ["Po", "4c", 0.25, 0.25, 0.25]], "relaxed_in": "r²SCAN+rVV10", "starting_structure": "a measured one from the Crystallography Open Database", "slab": {"atoms": 8, "thickness_A": 15.5, "surface_cell": {"a": 4.74, "b": 4.74, "gamma": 120.0}}}, "values": {"mean_surface_energy_J_per_m2": 0.66, "work_function_eV": [5.87, 2.73], "mean_tensile_surface_stress_averaged_over_directions_N_per_m": -0.3, "outer_atoms_move_out_from_slab_middle_A": [{"Po": 0.11}, {"Cd": -0.31}]}, "ground_state": {"method": "r²SCAN+rVV10", "program": "dft", "energy_above_hull_meV_per_atom": 0, "magnetic_order": "none"}, "notes_on_the_results": {"notes": ["The slab is bare and stoichiometric. A learned potential (PET-MAD) chose its cut and starting positions, from which r²SCAN+rVV10 relaxed it, with its middle held. A reconstruction may have been missed, and no other thickness was tried.", "The remaining notes are on the crystal's structure and ground state.", "The ground state's bands, in r²SCAN+rVV10, touch or overlap only slightly, and that functional can close a real gap."]}, "run_times": {"this_property": ["The learned potential PET-MAD, screening and relaxations of candidate slabs, 3 runs (at most 112 atoms): from 27 s (1 face) to 98 s (7 faces) on 16 vCPUs, summing to 2.6 min.", "r²SCAN+rVV10 relaxation in a fixed cell, 3 runs (cell with vacuum): from 2.4 min (8 atoms, 64 k-points, 5 steps) to 9.1 min (20 atoms, 36 k-points, 5 steps) on 16 vCPUs, summing to 16 min.", "r²SCAN+rVV10 single point, 2 runs (cell with vacuum): 97 s (14 atoms, 108 k-points) and 2.2 min (20 atoms, 81 k-points) on 16 vCPUs.", "r²SCAN+rVV10 single point, 4 runs: from 81 s (2 atoms, 3,024 k-points) to 2.8 min (4 atoms, 1,620 k-points) on 4 vCPUs (Intel Xeon), summing to 8.2 min.", "r²SCAN+rVV10 single point with band energies, 2 runs (cell with vacuum): 5.4 min (20 atoms, 81 k-points, bands at 16 k-points) and 5.4 min (14 atoms, 108 k-points, bands at 22 k-points) on 16 vCPUs (Intel Xeon).", "Together these used 9.4 vCPU-hours.", "These runs were for 3 cuts of its faces together."]}}